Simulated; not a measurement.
{"material": "amorphous SiO₂/largely crystalline HfO₂ with an oxide layer of 75% Dy and 25% B", "family": "dipole layers between amorphous silica and largely crystalline hafnia", "design": {"dopant": "Dy", "codopant": "B", "share": 25}, "added_cations_1e14_per_cm2": {"B": 1.81, "Dy": 5.44}, "method": "Learned potentials made this structure. NEP89 quenched the two films, and PET-MAD relaxed them, and then, with every mass set to 25 u, melted the middle of the stack at 5000 K, held it at 3200 K for 4.5 ps, cooled it to 1400 K in 9 ps and then to 100 K, and relaxed it. r²SCAN in our DFT code at 500 eV (PAW, Γ point, dipole correction) then relaxed it for up to 12 steps, towards 0.12 eV/Å. Atoms tagged 0 stayed where the potentials put them, and those tagged 2 moved as one body. The undoped stacks' and crystalline oxides' values were calculated beforehand in our DFT code, with the same PAW files. A threshold shift is the vacuum step of a blank, which is the same stack with a layer of HfO₂, less this stack's. The learned potential is poor for open 4f shells, so it melted Y in place of Dy, and only the DFT relaxation tells the two apart. There Dy is trivalent, with its 4f electrons held in the core, so their levels are left out of the gap.", "check_against_measurements": "This method missed its check: for six elements, differences between mean shifts were 0.32 V off, where 0.25 was allowed and predicting no change gives 0.44. That supports a large change's direction, and not its size. The other quantities are unchecked. No measured shift was compared for B. Measured with Dy alone, in other stacks: about −0.25 V from a 1 nm cap, of which an unknown share reached the interface (Van Elshocht et al., Journal of Vacuum Science and Technology B 27, 209, 2009).", "limits": "There is no silicon channel, gate metal or fixed charge, and the layer was put at the interface by hand. The potentials have no explicit long-range electrostatics. PET-MAD's energies favour large dipoles more than r²SCAN's do, so it probably exaggerates differences between layers. The slab's free faces can set its gap. The melt's height is fixed by an assumed volume for each oxide, which the added thickness mostly repeats.", "note": "This is one small glass. Its step scatters from glass to glass by 0.6 to 1.2 V, depending on the layer, so only the mean of many is a prediction. A state's shares are as our DFT code divides it among the atoms, and another division would give other shares.", "caution": "Some of these results are doubtful; see the notes after them.", "zero_of_the_shifts": "The blank only adds HfO₂ to HfO₂, which should shift nothing, yet its vacuum step lies 0.26 ± 0.05 V from that of the stack with no layer, for an unknown cause. So the zero of these shifts is unsure by about that much, and those from the blank were mostly more negative than the measured ones. This layer's mean shift is negative from the blank and positive from the stack with no layer, so the calculation doesn't show which way it moves a threshold.", "threshold_shift_of_all_cells_V": {"mean": -0.259, "standard_error": 0.069, "cells": 128, "mean_from_the_stack_with_no_layer": 0.006}, "r2SCAN": {"vacuum_step_hafnia_less_silica_eV": -1.355, "slab_gap_eV": 4.355, "highest_filled_state_shares": {"O": 0.94, "Si": 0.0, "Hf": 0.01, "Dy": 0.05, "B": 0.0}, "lowest_empty_state_shares": {"O": 0.41, "Si": 0.0, "Hf": 0.58, "Dy": 0.01, "B": 0.0}, "threshold_shift_V": -0.014, "largest_force_left_eV_per_angstrom": 0.112, "dopants": {"B": {"effective_coordination_number": 2.97, "oxygen_bond_angstrom": 1.376, "share_of_its_oxygens_on_Si": 0.17, "share_of_its_oxygens_on_Hf": 0.33}, "Dy": {"effective_coordination_number": 5.1, "oxygen_bond_angstrom": 2.244, "share_of_its_oxygens_on_Si": 0.26, "share_of_its_oxygens_on_Hf": 0.53}}, "Si_O_Si_bridges": 46, "oxygens_on_one_Si": 5, "O_O_bonds": 0}, "structure_from_the_learned_potentials": {"cell_angstrom": [10.5, 10.5, 29.0], "elements": "O O Si O O O O Si Si O O Si O O O Si O O Si Si Si O O Si O O O Si O O Si Si O O O O O Si Si O O O Si Si O O Si O O Si O O O O O O O O O Si O Si Si O O O O Si Si O O Si Hf O O O Hf Hf O O O Hf O Hf O Hf Hf O O Hf Hf O O O O Hf O O O O Hf Hf O Hf Hf O O O O O O O O O Hf Hf Hf Hf O O O O O Hf O O Hf O O O O Hf O O O Hf Hf O O O Hf O O O Dy O O B Dy O O O Dy Dy Dy Dy O O O O B O O O", "tags": "10001011101011000110110111110011001110110101000100010101111001010000100011221212111121222222212221121212211211221112122212211111111212221122122111111111111111111111", "positions_angstrom": [[9.67, 1.935, 11.217], [0.514, 7.755, 8.117], [7.578, 5.099, 6.156], [5.448, 2.96, 7.51], [7.491, 2.663, 12.775], [6.96, 9.418, 5.938], [9.892, 6.238, 12.631], [8.277, 2.719, 11.321], [2.693, 0.527, 9.641], [1.35, 4.02, 5.571], [4.713, 2.226, 12.371], [0.034, 3.964, 6.556], [1.258, 1.304, 9.69], [6.056, 0.074, 12.969], [3.249, 5.728, 5.801], [6.077, 6.374, 8.409], [7.47, 6.648, 5.582], [9.934, 6.188, 9.928], [10.306, 0.84, 10.199], [3.808, 7.034, 6.566], [5.904, 3.194, 12.854], [7.276, 2.012, 10.259], [5.039, 7.69, 5.737], [10.196, 10.0, 12.901], [1.044, 4.719, 11.363], [10.458, 10.095, 11.273], [5.272, 0.313, 10.622], [5.027, 5.054, 10.742], [6.71, 7.757, 7.842], [0.316, 5.029, 7.747], [6.706, 0.473, 9.93], [4.506, 0.55, 12.117], [4.504, 6.445, 7.94], [2.979, 3.756, 7.642], [5.809, 3.617, 14.393], [3.034, 0.339, 11.234], [8.756, 4.268, 11.194], [4.164, 3.02, 8.467], [9.986, 5.303, 11.291], [0.304, 8.594, 13.477], [4.05, 3.232, 5.319], [2.054, 6.073, 9.373], [5.555, 2.891, 5.903], [0.739, 7.117, 13.032], [9.461, 0.794, 8.75], [3.743, 1.508, 8.875], [9.966, 0.881, 7.22], [7.525, 9.835, 10.841], [0.534, 10.145, 6.907], [2.902, 4.169, 6.051], [2.411, 9.718, 8.647], [5.98, 6.132, 9.994], [6.595, 4.036, 5.391], [5.925, 4.535, 11.964], [0.008, 2.388, 6.943], [8.593, 9.964, 13.218], [6.724, 8.063, 13.043], [3.68, 5.645, 11.423], [1.65, 7.241, 11.688], [0.559, 6.25, 8.758], [9.084, 4.483, 5.99], [7.201, 9.492, 12.462], [1.488, 8.949, 7.561], [4.56, 3.866, 9.775], [8.576, 0.774, 6.41], [6.12, 1.372, 5.728], [6.996, 5.216, 7.691], [7.029, 0.372, 6.664], [2.163, 5.883, 10.967], [2.605, 8.134, 6.675], [6.599, 0.377, 8.289], [6.583, 7.89, 6.218], [1.656, 1.865, 18.225], [2.902, 8.959, 20.064], [6.422, 5.494, 23.673], [1.503, 0.246, 21.867], [4.227, 3.749, 19.538], [2.614, 8.993, 22.149], [2.854, 0.147, 18.134], [9.28, 3.744, 21.669], [0.058, 3.204, 17.718], [1.602, 5.695, 18.238], [5.617, 0.349, 17.837], [9.453, 3.665, 19.507], [3.98, 1.996, 23.638], [1.586, 8.991, 18.522], [0.027, 0.242, 23.254], [4.033, 0.246, 21.673], [9.228, 1.995, 23.629], [2.617, 1.995, 22.158], [7.864, 5.493, 22.145], [9.227, 5.498, 23.625], [6.423, 8.989, 23.674], [0.184, 1.926, 19.731], [1.171, 1.994, 23.681], [5.278, 0.24, 23.258], [4.03, 3.743, 21.674], [0.163, 9.022, 19.938], [2.861, 7.321, 18.053], [6.749, 3.741, 21.866], [4.281, 7.241, 19.536], [5.277, 7.241, 23.252], [0.375, 7.392, 18.039], [5.278, 3.742, 23.259], [7.866, 1.993, 22.151], [8.132, 5.479, 19.957], [2.873, 5.509, 19.974], [1.5, 3.744, 21.868], [5.399, 5.472, 19.725], [5.566, 7.218, 17.912], [9.277, 7.242, 21.662], [6.75, 0.242, 21.864], [0.12, 5.364, 19.545], [8.084, 3.811, 17.916], [6.87, 1.966, 18.212], [0.025, 3.743, 23.257], [6.76, 8.983, 18.081], [2.614, 5.495, 22.152], [1.17, 5.496, 23.675], [9.282, 0.247, 21.667], [8.084, 7.288, 18.039], [4.028, 7.241, 21.668], [6.422, 1.99, 23.678], [4.312, 0.287, 19.535], [8.114, 1.996, 19.922], [2.816, 3.807, 17.97], [9.481, 0.195, 19.555], [5.426, 2.03, 19.723], [5.401, 9.031, 19.638], [3.891, 6.088, 14.953], [8.203, 0.229, 17.956], [0.025, 7.243, 23.249], [8.118, 9.005, 19.952], [1.497, 7.244, 21.857], [3.98, 8.991, 23.624], [7.864, 8.992, 22.144], [6.837, 5.583, 18.237], [4.029, 1.952, 15.713], [6.748, 7.243, 21.856], [1.172, 8.99, 23.674], [9.442, 7.266, 19.528], [9.229, 8.994, 23.619], [3.978, 5.496, 23.629], [1.392, 1.67, 16.183], [7.772, 3.808, 15.411], [0.277, 0.653, 13.905], [6.313, 9.029, 16.022], [0.124, 3.893, 16.485], [9.854, 1.034, 15.968], [9.894, 3.33, 15.459], [0.308, 0.079, 17.879], [0.792, 5.05, 16.487], [2.373, 1.83, 14.27], [4.284, 4.021, 16.015], [5.865, 7.239, 14.911], [5.529, 0.507, 15.268], [2.646, 4.156, 14.407], [6.77, 5.597, 16.084], [2.912, 2.023, 19.955], [1.658, 6.361, 14.109], [2.712, 5.534, 14.44], [5.565, 3.733, 17.842], [7.316, 1.819, 16.073], [3.768, 0.23, 13.615]]}, "structure_after_r2SCAN": {"cell_angstrom": [10.5, 10.5, 29.0], "elements": "O O Si O O O O Si Si O O Si O O O Si O O Si Si Si O O Si O O O Si O O Si Si O O O O O Si Si O O O Si Si O O Si O O Si O O O O O O O O O Si O Si Si O O O O Si Si O O Si Hf O O O Hf Hf O O O Hf O Hf O Hf Hf O O Hf Hf O O O O Hf O O O O Hf Hf O Hf Hf O O O O O O O O O Hf Hf Hf Hf O O O O O Hf O O Hf O O O O Hf O O O Hf Hf O O O Hf O O O Dy O O B Dy O O O Dy Dy Dy Dy O O O O B O O O", "tags": "10001011101011000110110111110011001110110101000100010101111001010000100011221212111121222222212221121212211211221112122212211111111212221122122111111111111111111111", "positions_angstrom": [[9.65, 1.826, 11.215], [0.514, 7.755, 8.117], [7.578, 5.099, 6.156], [5.448, 2.96, 7.51], [7.51, 2.652, 12.706], [6.96, 9.418, 5.938], [9.877, 6.145, 12.578], [8.287, 2.659, 11.255], [2.682, 0.531, 9.614], [1.35, 4.02, 5.571], [4.727, 2.128, 12.196], [0.034, 3.964, 6.556], [1.254, 1.323, 9.676], [6.129, 0.063, 12.836], [3.249, 5.728, 5.801], [6.077, 6.374, 8.409], [7.47, 6.648, 5.582], [9.922, 6.188, 9.904], [10.318, 0.79, 10.162], [3.808, 7.034, 6.566], [5.892, 3.1, 12.716], [7.226, 1.969, 10.245], [5.039, 7.69, 5.737], [10.218, 9.902, 12.747], [1.056, 4.68, 11.262], [10.477, 9.97, 11.125], [5.257, 0.125, 10.525], [5.025, 5.069, 10.716], [6.71, 7.757, 7.842], [0.316, 5.029, 7.747], [6.707, 0.419, 9.902], [4.535, 0.443, 12.009], [4.504, 6.445, 7.94], [2.979, 3.756, 7.642], [5.753, 3.424, 14.26], [3.02, 0.33, 11.192], [8.787, 4.188, 11.067], [4.164, 3.02, 8.467], [9.991, 5.244, 11.222], [0.271, 8.515, 13.398], [4.05, 3.232, 5.319], [2.072, 6.064, 9.312], [5.555, 2.891, 5.903], [0.716, 7.052, 12.938], [9.461, 0.794, 8.75], [3.743, 1.508, 8.875], [9.966, 0.881, 7.22], [7.595, 9.814, 10.748], [0.534, 10.145, 6.907], [2.902, 4.169, 6.051], [2.411, 9.718, 8.647], [5.989, 6.147, 9.993], [6.595, 4.036, 5.391], [5.917, 4.495, 11.915], [0.008, 2.388, 6.943], [8.627, 9.924, 13.122], [6.748, 8.014, 12.832], [3.681, 5.675, 11.384], [1.593, 7.219, 11.579], [0.559, 6.25, 8.758], [9.084, 4.483, 5.99], [7.244, 9.454, 12.347], [1.488, 8.949, 7.561], [4.553, 3.881, 9.759], [8.576, 0.774, 6.41], [6.12, 1.372, 5.728], [6.996, 5.216, 7.691], [7.029, 0.372, 6.664], [2.165, 5.866, 10.901], [2.605, 8.134, 6.675], [6.599, 0.377, 8.289], [6.583, 7.89, 6.218], [1.619, 1.814, 17.803], [2.848, 8.902, 19.619], [6.374, 5.438, 23.236], [1.454, 0.19, 21.43], [4.193, 3.693, 19.139], [2.566, 8.936, 21.712], [2.813, 0.089, 17.698], [9.231, 3.688, 21.232], [-0.008, 3.123, 17.302], [1.559, 5.649, 17.818], [5.582, 0.314, 17.453], [9.426, 3.611, 19.082], [3.931, 1.94, 23.2], [1.543, 8.936, 18.066], [-0.021, 0.186, 22.817], [3.984, 0.19, 21.236], [9.18, 1.939, 23.191], [2.568, 1.939, 21.721], [7.815, 5.437, 21.708], [9.178, 5.442, 23.187], [6.375, 8.932, 23.236], [0.152, 1.87, 19.326], [1.122, 1.938, 23.244], [5.23, 0.184, 22.821], [3.982, 3.686, 21.237], [0.134, 8.964, 19.498], [2.824, 7.265, 17.6], [6.701, 3.685, 21.429], [4.225, 7.195, 19.1], [5.229, 7.184, 22.814], [0.331, 7.333, 17.605], [5.229, 3.686, 22.822], [7.817, 1.936, 21.714], [8.09, 5.43, 19.536], [2.818, 5.47, 19.546], [1.452, 3.688, 21.431], [5.343, 5.428, 19.318], [5.524, 7.166, 17.493], [9.229, 7.186, 21.225], [6.702, 0.186, 21.427], [0.073, 5.31, 19.111], [8.057, 3.777, 17.501], [6.842, 1.923, 17.846], [-0.023, 3.687, 22.82], [6.746, 8.935, 17.716], [2.565, 5.439, 21.714], [1.121, 5.44, 23.238], [9.233, 0.191, 21.229], [8.051, 7.241, 17.629], [3.98, 7.185, 21.23], [6.374, 1.934, 23.24], [4.258, 0.233, 19.111], [8.085, 1.951, 19.506], [2.769, 3.766, 17.586], [9.462, 0.139, 19.139], [5.386, 1.971, 19.342], [5.351, 8.979, 19.229], [3.908, 5.977, 14.673], [8.163, 0.16, 17.572], [-0.024, 7.187, 22.812], [8.084, 8.947, 19.536], [1.448, 7.188, 21.42], [3.932, 8.935, 23.187], [7.815, 8.936, 21.706], [6.798, 5.539, 17.85], [3.922, 1.883, 15.477], [6.699, 7.186, 21.419], [1.123, 8.934, 23.236], [9.414, 7.209, 19.097], [9.181, 8.938, 23.182], [3.93, 5.44, 23.192], [1.334, 1.679, 15.802], [7.765, 3.766, 15.105], [0.346, 0.584, 13.644], [6.317, 8.997, 15.696], [0.1, 3.803, 16.062], [9.781, 0.995, 15.602], [9.874, 3.254, 15.032], [0.268, 0.033, 17.452], [0.766, 4.96, 16.087], [2.386, 1.753, 13.946], [4.208, 3.95, 15.725], [5.819, 7.192, 14.656], [5.51, 0.489, 15.058], [2.651, 4.081, 14.03], [6.77, 5.566, 15.727], [2.875, 1.963, 19.526], [1.681, 6.318, 13.966], [2.729, 5.449, 14.156], [5.552, 3.674, 17.481], [7.346, 1.755, 15.755], [3.828, 0.08, 13.483]]}, "notes_on_the_results": {"known_limit": "Where our DFT code holds a lanthanide's 4f shell in the core, it uses pslibrary's PAW files with an added f projector. That projector was set by agreement with VASP, so a repeat in VASP isn't wholly independent. "}, "run_times": ["melt and quench of 2 cells with the learned potential PET-MAD, 64 runs (164 atoms): 3,274 to 5,510 s each on 4 vCPUs (AMD EPYC).", "r²SCAN relaxation in our DFT code, 128 runs (164 atoms): 138 to 979 s each on 16 vCPUs (AMD EPYC, Intel Xeon).", "HSE06 single point in our DFT code, 4 runs (164 atoms): 504 to 807 s each on 16 vCPUs (AMD EPYC)."]}